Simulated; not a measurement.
{"material": "CoSi₂ on ZnO(10-10)", "family": "contacts to zinc oxide and gallium oxide", "design": {"semiconductor": "ZnO", "face": "(10-10)", "contact": "CoSi2"}, "name": "CoSi₂ on ZnO(10-10)", "semiconductor": "ZnO", "semiconductor_face": "(10-10)", "contact": "CoSi2", "contact_structure": "fluorite type", "contact_space_group": "Fm-3m", "spin": "none, so any magnetic order is left out", "terminating_element": null, "segregated_element": null, "method": "Periodic cells of alternating semiconductor and contact, each with two interfaces and its own orientation of the contact, which takes the strain. The learned potential PET-MAD chose each cell's endings and arrangement. Our DFT code then relaxed all but the semiconductor's middle in r²SCAN (PAW, 480 eV). A barrier joins r²SCAN's Fermi level to the bulk's HSE06 band edges through the electrostatic potential in that middle, with spin–orbit coupling in the valence edge. It and the interface energy are means of the cell's two interfaces. The interface energy is against the bulk semiconductor and the strained contact, whose strain energy is the learned potential's, at the chemical potentials given, which are in the middle of any range that is left free, and against the pure element for any added atoms. That with no reservoir has each cell at the potentials that favour it least, of those that the two crystals allow. A relaxation has settled once its forces are under 0.12 eV/Å and the next step promises under 0.03 eV, or once they are under 0.35 eV/Å and two steps have gained under 0.03 eV.", "check_against_measurements": {"summary": "This method failed its comparison with measurements on such contacts. Against published electron barriers of 28 contacts on ZnO and β-Ga₂O₃, it was 0.57 eV off (root mean square), and 0.28 eV too low on average. The difference between two contacts was 0.75 eV off, which is worse than the 0.25 eV of predicting none, as it makes barriers vary with the metal far more than measured ones do. Compounds and interface energies are unchecked. That comparison came before the search was made to favour stoichiometric faces, and a rerun of most of its cases was still worse than predicting none. The calculated gaps of ZnO and β-Ga₂O₃ are only 2.50 and 4.19 eV, against a measured 3.35 (as quoted in Allen's thesis, University of Canterbury, 2008) and 4.88 (as quoted by Mock et al., Physical Review B 96, 245205, 2017), so hole barriers are probably too low. So these values are this method's, and aren't known to be a real contact's.", "properties": {}}, "notes": ["with one cell, the barrier is that of the arrangement found, and another search could give a different one", "every interface is clean and at 0 K; the search lets the outer 3 to 4 Å of each crystal mix, which for a reactive metal can take up most or all of the contact, as that may be only 11 Å thick", "the search is short and can miss the lowest arrangement, and the barriers have no image lowering or band bending", "the k-mesh is shifted to leave out the zone's centre, so states at a band's very edge aren't sampled; a negative barrier means that the Fermi level lies in the band, and its size is rough", "VASP supplied the band edges' small steps from the k-mesh to the true extrema, and the spin–orbit shift", "in choosing the cells, any more or less O than a stoichiometric face has was priced at whichever end of the semiconductor's range of chemical potentials favours it least"], "caution": "Some of these results are doubtful; see the notes after them.", "electron_barrier_eV": -0.03, "hole_barrier_eV": 2.53, "hse06_band_gap_eV": 2.5, "interface_energy_J_per_m2": 0.99, "interface_energy_with_no_reservoir_J_per_m2": 1.52, "values_are": "means over the cells", "cells_without_a_result": 0, "barrier_standard_error_eV": 0.27, "barrier_standard_error_is": "from the 0.27 eV by which such a contact's cells usually scatter", "chemical_potentials_against_the_elements_eV": {"Zn": -1.64, "O": -1.64, "Co": -0.62, "Si": -0.31}, "cells": [{"contact_face": "(311)", "contact_strains_percent": [-0.5, -3.2], "area_angstrom2": 67.7, "formula": "Co21O74Si46Zn72", "electron_barrier_eV": -0.03, "hole_barrier_eV": 2.53, "interface_energy_J_per_m2": 0.99, "rough_electron_barriers_at_the_semiconductors_upper_and_lower_faces_from_the_field_in_its_middle_eV": [0.05, -0.1], "k_mesh": [4, 4, 1], "largest_force_eV_per_angstrom": 0.062, "relaxation_settled": true, "thickest_mixed_layer_angstrom": 1.0, "contact_atoms": 67, "contact_atoms_over_3.6_angstrom_from_the_semiconductors": 38, "structure_from_the_learned_potential": {"lattice_angstrom": [[-6.478, 0.0, 0.0], [-3.239, -10.451, 0.0], [-3.815, -3.508, 38.435]], "species": ["Si", "Si", "Si", "Co", "Co", "Co", "Si", "Si", "Si", "Si", "Si", "Si", "Co", "Co", "Co", "Si", "Si", "Si", "O", "Si", "O", "Si", "Si", "O", "Zn", "Zn", "Zn", "O", "Zn", "O", "O", "Zn", "O", "O", "O", "O", "Zn", "Zn", "Zn", "O", "O", "Zn", "Zn", "Zn", "O", "Zn", "O", "O", "Zn", "Zn", "O", "O", "O", "Zn", "Zn", "O", "O", "O", "O", "Zn", "Zn", "Zn", "Zn", "Zn", "O", "Zn", "O", "Zn", "O", "Zn", "O", "Zn", "O", "Zn", "O", "Zn", "O", "Zn", "O", "Zn", "O", "Zn", "O", "Zn", "O", "Zn", "O", "Zn", "O", "Zn", "O", "Zn", "O", "Zn", "O", "Zn", "O", "Zn", "O", "Zn", "O", "Zn", "O", "Zn", "O", "Zn", "O", "Zn", "O", "Zn", "O", "Zn", "O", "Zn", "O", "Zn", "O", "Zn", "O", "Zn", "O", "Zn", "O", "Zn", "O", "Zn", "O", "Zn", "Zn", "Zn", "Zn", "O", "O", "O", "O", "O", "Zn", "O", "O", "Zn", "O", "Zn", "Zn", "Zn", "Zn", "Zn", "O", "Zn", "O", "O", "O", "O", "O", "Zn", "Zn", "O", "Zn", "O", "Zn", "Zn", "O", "Zn", "Zn", "O", "Zn", "O", "Si", "O", "Si", "Si", "Si", "Co", "Co", "Co", "Si", "Si", "Si", "Si", "Si", "Si", "Co", "Co", "Co", "Si", "Si", "Si", "Si", "Si", "Si", "Co", "Co", "Co", "Si", "Si", "Si", "Si", "Si", "Si", "Co", "Co", "Co", "Si", "Si", "Si", "Si", "Si", "Si", "Co", "Co", "Co", "Si", "Si", "Si"], "cartesian_positions_angstrom": [[-7.648, -5.542, -16.827], [-6.501, -9.038, -16.695], [-2.174, -2.095, -16.6], [-3.35, -6.227, -16.44], [-4.332, -2.669, -16.221], [-8.626, -9.672, -16.041], [-6.538, -3.311, -15.991], [-5.497, -6.814, -15.948], [-4.336, -10.349, -15.849], [-4.483, -4.641, -15.179], [-5.544, -1.21, -15.023], [-3.38, -8.064, -15.079], [-6.688, -5.183, -14.77], [-5.529, -8.741, -14.654], [-1.12, -1.912, -14.488], [-2.348, -5.808, -14.45], [-3.417, -2.024, -14.139], [-7.441, -9.927, -13.936], [-3.465, -4.753, -13.833], [-6.376, -6.997, -13.629], [-2.787, -7.27, -13.604], [-1.814, -0.112, -13.471], [-6.639, -4.636, -12.737], [-8.02, -9.714, -12.369], [-1.69, -2.51, -12.191], [-4.828, -8.021, -12.182], [-4.525, -2.589, -12.138], [-4.711, -9.975, -11.977], [-7.928, -7.757, -12.034], [-1.512, -4.521, -11.856], [-5.356, -4.327, -11.82], [-4.846, 0.022, -10.439], [-4.819, -7.292, -10.38], [-4.846, -1.949, -10.348], [-1.647, -2.063, -10.308], [-8.121, -7.24, -10.213], [-4.907, -5.325, -10.174], [-1.595, -0.11, -10.119], [-1.654, -5.262, -10.052], [-6.498, -9.855, -9.391], [-3.173, -9.871, -9.372], [-6.449, -2.679, -9.386], [-3.276, -2.644, -9.322], [-6.448, -7.885, -9.329], [-3.317, -4.623, -9.298], [-3.258, -7.908, -9.294], [-6.485, -4.648, -9.218], [-6.475, -2.013, -7.532], [-3.254, -0.014, -7.476], [-6.45, -0.038, -7.468], [-3.245, -1.994, -7.494], [-6.465, -7.246, -7.489], [-3.247, -7.228, -7.476], [-3.263, -5.246, -7.398], [-6.482, -5.262, -7.356], [-4.85, -9.854, -6.576], [-8.092, -9.831, -6.545], [-1.642, -4.599, -6.519], [-4.864, -4.594, -6.498], [-1.613, -2.616, -6.548], [-4.868, -2.616, -6.534], [-8.095, -7.854, -6.532], [-4.856, -7.876, -6.519], [-1.622, -5.224, -4.638], [-8.096, -7.205, -4.686], [-4.857, -5.231, -4.628], [-4.858, -7.211, -4.683], [-8.097, -10.448, -4.653], [-4.859, -1.975, -4.686], [-4.858, -10.45, -4.666], [-1.618, -1.979, -4.693], [-3.239, -7.831, -3.74], [-3.239, -9.811, -3.74], [-6.478, -7.831, -3.74], [-6.478, -9.811, -3.74], [-6.478, -2.605, -3.74], [-6.478, -4.585, -3.74], [-3.239, -2.605, -3.74], [-3.239, -4.585, -3.74], [-6.478, -5.218, -1.87], [-6.478, -7.198, -1.87], [-3.239, -5.218, -1.87], [-3.239, -7.198, -1.87], [-6.478, -10.444, -1.87], [-3.239, -1.973, -1.87], [-3.239, -10.444, -1.87], [-6.478, -1.973, -1.87], [-8.097, -7.831, -0.935], [-8.097, -9.811, -0.935], [-4.858, -7.831, -0.935], [-4.858, -9.811, -0.935], [-4.858, -2.605, -0.935], [-4.858, -4.585, -0.935], [-1.619, -2.605, -0.935], [-1.619, -4.585, -0.935], [-4.858, -5.218, 0.935], [-4.858, -7.198, 0.935], [-1.619, -5.218, 0.935], [-8.097, -7.198, 0.935], [-4.858, -10.444, 0.935], [-1.619, -1.973, 0.935], [-8.097, -10.444, 0.935], [-4.858, -1.973, 0.935], [-6.478, -7.831, 1.87], [-6.478, -9.811, 1.87], [-3.239, -7.831, 1.87], [-3.239, -9.811, 1.87], [-3.239, -2.605, 1.87], [-3.239, -4.585, 1.87], [-6.478, -2.605, 1.87], [-6.478, -4.585, 1.87], [-3.239, -5.218, 3.74], [-3.239, -7.198, 3.74], [-6.478, -5.218, 3.74], [-6.478, -7.198, 3.74], [-3.239, -10.444, 3.74], [-6.478, -1.973, 3.74], [-6.478, -10.444, 3.74], [-3.239, -1.973, 3.74], [-4.861, -7.833, 4.657], [-4.856, -9.813, 4.679], [-8.095, -7.826, 4.661], [-8.096, -9.807, 4.669], [-1.622, -2.607, 4.655], [-1.623, -4.588, 4.68], [-4.855, -2.61, 4.653], [-4.858, -4.589, 4.672], [-4.838, -0.018, 6.5], [-4.865, -5.245, 6.509], [-1.594, -0.006, 6.522], [-1.655, -5.232, 6.525], [-4.833, -1.995, 6.545], [-1.626, -1.986, 6.55], [-8.096, -7.213, 6.558], [-4.877, -7.225, 6.556], [-6.488, -4.613, 7.437], [-6.472, -2.633, 7.413], [-6.465, -9.826, 7.455], [-3.203, -9.839, 7.467], [-3.247, -7.86, 7.439], [-3.272, -4.616, 7.49], [-3.226, -2.641, 7.475], [-6.488, -7.846, 7.487], [-3.197, -0.055, 9.256], [-6.543, -5.268, 9.253], [-6.359, -0.042, 9.296], [-6.429, -2.006, 9.294], [-3.3, -5.271, 9.342], [-3.259, -7.248, 9.325], [-3.232, -2.031, 9.41], [-6.516, -7.251, 9.431], [-4.79, -9.758, 10.122], [-1.67, -4.558, 10.13], [-4.87, -2.786, 10.177], [-4.851, -7.786, 10.276], [-7.989, -9.873, 10.326], [-8.156, -7.88, 10.31], [-4.956, -4.749, 10.328], [-1.569, -2.571, 10.354], [-1.639, 0.072, 11.86], [-8.603, -6.89, 11.97], [-7.905, -5.011, 11.976], [-4.412, -0.14, 12.101], [-5.285, -2.172, 12.164], [-5.398, -5.306, 12.199], [-4.659, -7.245, 12.414], [-7.095, -2.192, 12.614], [-3.634, -4.203, 12.843], [-3.151, -7.291, 13.187], [-4.822, -3.173, 13.53], [-9.194, -9.869, 13.733], [-6.872, -4.059, 13.857], [-1.472, -0.444, 14.015], [-5.841, -7.389, 14.056], [-2.628, -4.504, 14.284], [-3.635, -0.931, 14.459], [-7.852, -8.06, 14.67], [-1.498, -2.401, 15.142], [-5.799, -9.31, 15.262], [-6.971, -5.835, 15.229], [-2.788, -6.453, 15.357], [-3.731, -2.911, 15.506], [-8.017, -9.949, 15.74], [-5.877, -3.633, 15.909], [-0.462, -0.148, 16.051], [-4.866, -7.095, 16.057], [-3.777, -4.861, 16.785], [-2.714, -8.328, 16.85], [-4.817, -1.44, 16.902], [-5.956, -5.48, 17.23], [-6.975, -2.114, 17.205], [-4.833, -9.016, 17.279], [-2.663, -2.687, 17.562], [-6.984, -9.661, 17.723], [-8.127, -6.112, 17.539], [-5.957, -7.412, 18.46], [-7.031, -3.962, 18.548], [-1.613, -0.518, 18.458], [-8.139, -7.99, 18.831], [-2.723, -4.569, 18.868], [-3.754, -1.197, 18.918], [-4.881, -5.199, 19.234], [-5.939, -1.789, 19.267], [-3.803, -8.698, 19.282], [-8.158, -9.983, 19.989], [-2.745, -6.476, 20.144], [-3.792, -3.049, 20.234], [-0.583, -0.207, 20.47], [-4.925, -7.091, 20.465], [-5.952, -3.687, 20.587], [-7.09, -7.747, 20.875], [-1.664, -4.279, 20.942], [-2.72, -0.876, 20.943]]}, "structure_relaxed_in_r2scan": {"lattice_angstrom": [[-6.478, 0.0, 0.0], [-3.239, -10.451, 0.0], [-3.796, -3.473, 38.452]], "species": ["Si", "Si", "Si", "Co", "Co", "Co", "Si", "Si", "Si", "Si", "Si", "Si", "Co", "Co", "Co", "Si", "Si", "Si", "O", "Si", "O", "Si", "Si", "O", "Zn", "Zn", "Zn", "O", "Zn", "O", "O", "Zn", "O", "O", "O", "O", "Zn", "Zn", "Zn", "O", "O", "Zn", "Zn", "Zn", "O", "Zn", "O", "O", "Zn", "Zn", "O", "O", "O", "Zn", "Zn", "O", "O", "O", "O", "Zn", "Zn", "Zn", "Zn", "Zn", "O", "Zn", "O", "Zn", "O", "Zn", "O", "Zn", "O", "Zn", "O", "Zn", "O", "Zn", "O", "Zn", "O", "Zn", "O", "Zn", "O", "Zn", "O", "Zn", "O", "Zn", "O", "Zn", "O", "Zn", "O", "Zn", "O", "Zn", "O", "Zn", "O", "Zn", "O", "Zn", "O", "Zn", "O", "Zn", "O", "Zn", "O", "Zn", "O", "Zn", "O", "Zn", "O", "Zn", "O", "Zn", "O", "Zn", "O", "Zn", "O", "Zn", "O", "Zn", "Zn", "Zn", "Zn", "O", "O", "O", "O", "O", "Zn", "O", "O", "Zn", "O", "Zn", "Zn", "Zn", "Zn", "Zn", "O", "Zn", "O", "O", "O", "O", "O", "Zn", "Zn", "O", "Zn", "O", "Zn", "Zn", "O", "Zn", "Zn", "O", "Zn", "O", "Si", "O", "Si", "Si", "Si", "Co", "Co", "Co", "Si", "Si", "Si", "Si", "Si", "Si", "Co", "Co", "Co", "Si", "Si", "Si", "Si", "Si", "Si", "Co", "Co", "Co", "Si", "Si", "Si", "Si", "Si", "Si", "Co", "Co", "Co", "Si", "Si", "Si", "Si", "Si", "Si", "Co", "Co", "Co", "Si", "Si", "Si"], "cartesian_positions_angstrom": [[-7.635, -5.543, -16.83], [-6.483, -9.042, -16.66], [-2.162, -2.08, -16.571], [-3.317, -6.207, -16.434], [-4.342, -2.645, -16.218], [-8.611, -9.673, -16.049], [-6.521, -3.302, -16.019], [-5.46, -6.796, -15.96], [-4.322, -10.343, -15.846], [-4.455, -4.633, -15.192], [-5.539, -1.188, -14.993], [-3.345, -8.046, -15.079], [-6.668, -5.14, -14.791], [-5.459, -8.71, -14.638], [-1.084, -1.956, -14.445], [-2.321, -5.777, -14.46], [-3.399, -1.975, -14.132], [-7.388, -9.898, -13.937], [-3.462, -4.75, -13.829], [-6.356, -6.966, -13.658], [-2.723, -7.252, -13.622], [-1.784, -0.1, -13.478], [-6.689, -4.468, -12.797], [-7.982, -9.669, -12.364], [-1.801, -2.507, -12.179], [-4.826, -8.062, -12.219], [-4.554, -2.549, -12.156], [-4.689, -10.013, -11.956], [-7.88, -7.705, -12.047], [-1.544, -4.502, -11.857], [-5.4, -4.279, -11.825], [-4.847, 0.034, -10.488], [-4.82, -7.296, -10.395], [-4.865, -1.931, -10.323], [-1.662, -2.074, -10.267], [-8.124, -7.239, -10.199], [-4.923, -5.322, -10.243], [-1.597, -0.125, -10.112], [-1.659, -5.26, -10.084], [-6.503, -9.848, -9.384], [-3.169, -9.867, -9.367], [-6.454, -2.688, -9.404], [-3.303, -2.651, -9.33], [-6.444, -7.879, -9.352], [-3.338, -4.635, -9.308], [-3.266, -7.906, -9.318], [-6.488, -4.656, -9.217], [-6.48, -2.018, -7.519], [-3.26, -0.018, -7.498], [-6.445, -0.044, -7.49], [-3.254, -1.999, -7.48], [-6.464, -7.252, -7.485], [-3.253, -7.232, -7.473], [-3.272, -5.25, -7.43], [-6.484, -5.267, -7.376], [-4.851, -9.861, -6.575], [-8.094, -9.834, -6.54], [-1.65, -4.607, -6.521], [-4.867, -4.601, -6.494], [-1.619, -2.622, -6.558], [-4.876, -2.624, -6.539], [-8.099, -7.856, -6.547], [-4.858, -7.884, -6.527], [-1.622, -5.226, -4.653], [-8.096, -7.208, -4.683], [-4.856, -5.234, -4.64], [-4.858, -7.215, -4.677], [-8.096, -10.45, -4.664], [-4.86, -1.977, -4.676], [-4.858, -10.453, -4.68], [-1.619, -1.983, -4.686], [-3.239, -7.831, -3.74], [-3.239, -9.811, -3.74], [-6.478, -7.831, -3.74], [-6.478, -9.811, -3.74], [-6.478, -2.605, -3.74], [-6.478, -4.585, -3.74], [-3.239, -2.605, -3.74], [-3.239, -4.585, -3.74], [-6.478, -5.218, -1.87], [-6.478, -7.198, -1.87], [-3.239, -5.218, -1.87], [-3.239, -7.198, -1.87], [-6.478, -10.444, -1.87], [-3.239, -1.973, -1.87], [-3.239, -10.444, -1.87], [-6.478, -1.973, -1.87], [-8.097, -7.831, -0.935], [-8.097, -9.811, -0.935], [-4.858, -7.831, -0.935], [-4.858, -9.811, -0.935], [-4.858, -2.605, -0.935], [-4.858, -4.585, -0.935], [-1.619, -2.605, -0.935], [-1.619, -4.585, -0.935], [-4.858, -5.218, 0.935], [-4.858, -7.198, 0.935], [-1.619, -5.218, 0.935], [-8.097, -7.198, 0.935], [-4.858, -10.444, 0.935], [-1.619, -1.973, 0.935], [-8.097, -10.444, 0.935], [-4.858, -1.973, 0.935], [-6.478, -7.831, 1.87], [-6.478, -9.811, 1.87], [-3.239, -7.831, 1.87], [-3.239, -9.811, 1.87], [-3.239, -2.605, 1.87], [-3.239, -4.585, 1.87], [-6.478, -2.605, 1.87], [-6.478, -4.585, 1.87], [-3.239, -5.218, 3.74], [-3.239, -7.198, 3.74], [-6.478, -5.218, 3.74], [-6.478, -7.198, 3.74], [-3.239, -10.444, 3.74], [-6.478, -1.973, 3.74], [-6.478, -10.444, 3.74], [-3.239, -1.973, 3.74], [-4.862, -7.836, 4.67], [-4.856, -9.816, 4.669], [-8.094, -7.827, 4.677], [-8.096, -9.807, 4.658], [-1.623, -2.609, 4.673], [-1.623, -4.589, 4.672], [-4.854, -2.612, 4.668], [-4.858, -4.59, 4.661], [-4.84, -0.019, 6.507], [-4.861, -5.242, 6.519], [-1.596, -0.007, 6.532], [-1.656, -5.229, 6.54], [-4.825, -1.994, 6.54], [-1.627, -1.988, 6.55], [-8.096, -7.211, 6.554], [-4.88, -7.222, 6.547], [-6.486, -4.61, 7.424], [-6.467, -2.63, 7.436], [-6.467, -9.822, 7.439], [-3.206, -9.837, 7.451], [-3.251, -7.859, 7.455], [-3.272, -4.609, 7.485], [-3.224, -2.636, 7.515], [-6.488, -7.841, 7.512], [-3.211, -0.032, 9.266], [-6.533, -5.25, 9.27], [-6.368, -0.029, 9.31], [-6.408, -1.992, 9.284], [-3.302, -5.264, 9.37], [-3.27, -7.239, 9.31], [-3.224, -2.013, 9.422], [-6.511, -7.238, 9.422], [-4.797, -9.755, 10.108], [-1.665, -4.536, 10.115], [-4.865, -2.754, 10.233], [-4.849, -7.782, 10.321], [-8.004, -9.842, 10.302], [-8.158, -7.861, 10.325], [-4.952, -4.721, 10.322], [-1.547, -2.549, 10.386], [-1.714, 0.016, 11.852], [-8.638, -6.866, 11.949], [-7.911, -5.002, 11.986], [-4.364, -0.054, 12.125], [-5.272, -2.134, 12.178], [-5.403, -5.313, 12.231], [-4.682, -7.245, 12.328], [-7.1, -2.174, 12.622], [-3.654, -4.206, 12.824], [-3.191, -7.329, 13.16], [-4.84, -3.172, 13.529], [-9.238, -9.83, 13.707], [-6.886, -4.04, 13.88], [-1.503, -0.431, 14.028], [-5.81, -7.377, 14.092], [-2.645, -4.499, 14.274], [-3.648, -0.932, 14.499], [-7.828, -8.045, 14.623], [-1.496, -2.395, 15.12], [-5.818, -9.299, 15.289], [-6.966, -5.827, 15.224], [-2.803, -6.475, 15.317], [-3.745, -2.911, 15.493], [-8.038, -9.917, 15.725], [-5.899, -3.62, 15.924], [-0.479, -0.132, 16.042], [-4.863, -7.088, 16.088], [-3.765, -4.856, 16.769], [-2.696, -8.325, 16.864], [-4.826, -1.407, 16.883], [-5.958, -5.477, 17.24], [-6.99, -2.094, 17.212], [-4.819, -9.004, 17.303], [-2.694, -2.677, 17.55], [-6.992, -9.648, 17.714], [-8.145, -6.11, 17.536], [-5.946, -7.398, 18.469], [-7.002, -3.946, 18.55], [-1.596, -0.492, 18.475], [-8.12, -7.985, 18.861], [-2.712, -4.537, 18.862], [-3.757, -1.172, 18.911], [-4.877, -5.168, 19.219], [-5.95, -1.771, 19.28], [-3.808, -8.674, 19.313], [-8.127, -9.961, 20.02], [-2.702, -6.431, 20.143], [-3.759, -3.012, 20.246], [-0.57, -0.187, 20.497], [-4.914, -7.036, 20.478], [-5.926, -3.663, 20.594], [-7.084, -7.703, 20.914], [-1.65, -4.236, 20.94], [-2.718, -0.842, 20.949]]}}], "notes_on_the_results": {"notes": ["at electron barriers under 0.37 eV the Fermi level is inside r²SCAN's own conduction band, whose electrons may hold the barrier up", "the search could add or remove atoms at the chemical potentials given, as if from a reservoir, and the interface energy includes what that gained; had the two crystals been their only source, with pure elements left over, the same cells would give 1.52 J/m², or less if those elements reacted in turn"]}, "run_times": ["structure search with the learned potential PET-MAD (213 atoms): 1,275 s on 16 vCPUs (AMD EPYC).", "r²SCAN relaxation in our DFT code (213 atoms): 238 s on 16 vCPUs (AMD EPYC).", "r²SCAN single point in our DFT code (213 atoms): 2,366 s on 16 vCPUs (Intel Xeon)."]}